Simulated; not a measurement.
{"formula": "Ni2Rh3Ir2", "space_group": "P-1", "property": "magnetocrystalline anisotropy and orbital moments", "method": {"name": "r²SCAN with spin–orbit coupling, in the projected form, by second variation, summed by tetrahedra, without the spins' canting", "program": "dft", "known_error": "On 20 ferromagnetic metals in our tests, given their measured structures and orders, it had the measured easy direction for 16 and the anisotropy constant within a factor of two for 10, but another order can reverse its sign. r²SCAN has no unique form for spins that can tilt. On 60 random magnets with small cells, in the DFT code but with smearing, older PAW data and coarser k-meshes, the spin–orbit part in its multicollinear form, which we trust less, differed from the projected form's by a median of 21%, and had the other sign for 6."}, "notes": ["The anisotropy field is 2K/M, the magnetic hardness is √(K/μ₀M²), and the bound on the energy product is for a coercivity as large as that field.", "With so heavy an element, second variation can be a third off a self-consistent result.", "The anisotropy is for 0 K, and includes the dipolar energy. We haven't tested the orbital moments against measurements.", "An element's sites are numbered as they come in the structure."], "caution": "The crystal's structure or ground state is in some doubt; see the notes after the results.", "values": {"anisotropy_constant_MJ_per_m3": 2.47, "anisotropy_energy_meV_per_magnetic_atom": 0.7, "easy_axis": "[0 −0.40 1]", "hard_axis": "[0.12 1 0.53]", "direction_is_clear_of_the_k_point_error": true, "anisotropy_field_T": 23, "magnetic_hardness_parameter": 6.51, "bound_on_the_energy_product_kJ_per_m3": 15, "spin_magnetisation_T": 0.27, "orbital_moments_μB": {"spins along [0 −0.40 1]": {"Ni": 0.024, "Rh1": 0.012, "Rh2": 0.02, "Ir": -0.012}, "spins along [1 0.09 0.15]": {"Ni": 0.042, "Rh1": 0.03, "Rh2": 0.027, "Ir": -0.013}}}, "structure": {"cell": {"a": 4.559, "b": 4.558, "c": 4.621, "alpha": 99.61, "beta": 99.8, "gamma": 99.51}, "sites": [["Ni", "2i", 0.14, 0.5727, 0.288], ["Rh", "1a", 0, 0, 0], ["Rh", "2i", 0.4247, 0.7069, 0.8535], ["Ir", "2i", 0.2844, 0.1414, 0.5686]], "relaxed_in": "r²SCAN", "starting_structure": "a calculated one from the Alexandria database"}, "ground_state": {"method": "r²SCAN", "program": "dft", "energy_above_hull_meV_per_atom": 35, "magnetic_order": "ferromagnetic", "kind_of_order_is_decided_in_this_method": false}, "notes_on_the_results": {"notes": ["Spin–orbit coupling is added to the collinear state by second variation. In r²SCAN the spin moments within atomic spheres are Ni 0.64, Rh1 0.25, Rh2 0.20, Ir 0.15 μB.", "The easiest direction is [0 −0.40 1]. Spins along [1 0.09 0.15] cost 0.70 meV per magnetic atom more, and along [0.12 1 0.53], the hardest, 0.88. The barrier between the first two is K = 2.47 MJ/m³, to within about 0.42 from the k-points and how they are summed.", "In meV per magnetic atom, the energy along [1 0.09 0.15] less that along [0 −0.40 1] is made of +0.46 from spin–orbit coupling in second variation with smearing, +0.24 from removing the smearing and +0.00 from the dipolar fields between the atoms (without a sample's shape). Half the change in each element's spin–orbit energy is Ni −0.14, Rh +0.00, Ir +0.43. That splits what two elements cause together equally between them, and would add up to the first part if second order were exact. Here the shares add up to +0.28, which is far from it, so they are at best a rough guide to which element causes the anisotropy.", "Orbital moments are means over a site's atoms, projected on orthogonalised (Löwdin) atomic orbitals, in second variation, and positive where parallel to the atom's spin.", "The dipolar part is summed over the spin density of the run without spin–orbit coupling. It leaves out each atom's field on itself, taking an atom to be all the points that lie nearest to it.", "In its projected form, r²SCAN sees the spin density only along the direction that is being tested, so a tilt of the spins away from that direction has no exchange field. Symmetry lets the spins cant when they lie along some of these directions. The projected form leaves out the energy of that canting, which can exceed the whole anisotropy, and reverse its sign.", "By the DFT code's own check, second variation's spin–orbit part may be off even in sign, through terms of higher order in the coupling or too coarse a k-mesh.", "The finest k-mesh has 12,960 points. The directions' energies are summed on it by tetrahedra, which have no smearing but converge more slowly with the k-mesh. The density, the spin and orbital moments and the elements' shares have a Gaussian smearing of 0.1 eV. The PAW data and the cutoff, of 627 eV, are the defaults of the DFT code.", "The remaining notes are on the crystal's structure and ground state.", "The magnetic order is undecided, since the lowest states are too close to rank with confidence. DFT often gives a metal weak moments that the real one lacks, so this one's may not be real."]}, "run_times": {"this_property": ["r²SCAN single point (7 atoms, 480 k-points, spin-polarised): 49 s on 8 vCPUs (Intel Xeon).", "NumPy and SciPy, dipolar sum over the spin density: 2 s on 8 vCPUs (Intel Xeon).", "r²SCAN single point with force-theorem magnetic anisotropy, continued from the converged state, 2 runs (7 atoms, 480 k-points, spin-polarised): 8.2 min (3,840-point k-mesh for the non-self-consistent bands) and 21 min (12,960-point k-mesh for the non-self-consistent bands) on 8 vCPUs (Intel Xeon).", "Together these used 3.9 vCPU-hours."]}}